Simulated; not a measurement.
{"formula": "Hf3Ru4Ga", "space_group": "Pmmm", "property": "optical response and colour of a metal", "method": {"name": "r²SCAN", "program": "dft", "known_error": "In our tests on 21 metals, its reflectance near 633 nm missed the measured one by 4 percentage points in the median, but by 19 to 28 in copper, TiN and AuAl₂, and in an earlier test by 38 in VN."}, "notes": ["The spectrum is that of independent particles, without local fields or spin–orbit coupling. The free electrons' damping isn't calculated, but taken as 0.1 eV. The transitions between bands are smeared by 0.1 eV, and their lifetimes, which would smooth peaks and dips, are left out.", "A reflectance is a flat surface's at normal incidence, and the colour is that of its mirror reflection in daylight. They and ε are means over polarisations. The film is free-standing and has that mean ε, and the sunlight is AM1.5G. The sphere is far smaller than the wavelength, and a value for a range is a mean over photon energy.", "The lowest plasmon is taken as the first energy at which ε₁ rises through zero with an ε₂ under 2, or under 5 if that zero is sharp. The strongest peak of energy loss can lie far higher. Over 8 eV ε₁ often grazes zero, so the plasmon can be many eV wide, and another zero could have counted. Its energy hasn't been tested against measurement."], "structure": {"cell": {"a": 3.216, "b": 4.455, "c": 8.935}, "sites": [["Hf", "1a", 0, 0, 0], ["Hf", "2r", 0, 0.5, 0.2617], ["Ru", "1f", 0.5, 0.5, 0], ["Ru", "1h", 0.5, 0.5, 0.5], ["Ru", "2s", 0.5, 0, 0.2551], ["Ga", "1c", 0, 0, 0.5]], "relaxed_in": "r²SCAN", "starting_structure": "a calculated one from the Alexandria database"}, "values": {"unscreened_plasma_energy_of_free_electrons_eV": 4.2, "least_unscreened_plasma_energy_over_polarisations_eV": 3.5, "polarisation_of_plasmon_and_onset": "along a", "lowest_plasmon_eV": 16.23, "interband_onset_eV": null, "reflectance_percent": {"450 nm": 47, "550 nm": 46, "633 nm": 47, "650 nm": 47}, "permittivity_at_633_nm": {"ε1": 11, "ε2": 18}, "interband_ε2": {"0.5 eV": 28, "0.75 eV": 17, "1 eV": 11, "1.25 eV": 15, "1.5 eV": 20, "2 eV": 18, "3 eV": 20, "5 eV": 15}, "colour_CIELAB": {"L*": 74, "a*": 1, "b*": -1, "C*": 1}, "sunlight_absorbed_by_an_opaque_piece_percent": 50, "daylight_through_a_10_nm_film_percent": 24, "width_of_hyperbolic_range_eV": 0.0, "absorption_of_a_small_sphere_in_water_um2_per_um3": {"400 to 700 nm": 8.8, "700 to 1350 nm": 5.0}, "mean_interband_ε2_from_800_to_2500_nm": 17}, "ground_state": {"method": "r²SCAN", "program": "dft", "energy_above_hull_meV_per_atom": 11, "magnetic_order": "none"}, "notes_on_the_results": {"notes": ["The free electrons' plasma energy is 4.20 eV (5.0 along a, 3.9 along b and 3.5 along c). The plasmon is given for light polarised along a, where the crystal conducts best. That polarisation's ε₁ first rises through zero at 1.11 eV, but with an ε₂ of 10 that is too damped to count as a plasmon. The lowest zero that is sharp, or has little loss, is the plasmon at 16.23 eV.", "Up to 8 eV, the mean ε₂ of the transitions between bands has a local peak of 20 at 3.9 eV. For light polarised along a, the ε₂ of the transitions between bands is already over 1 at 0.3 eV, the lowest energy that is looked at, so no onset is given. A clear window, in which it stays under 1 just above the plasmon, is looked for only where the plasmon lies under 5 eV.", "At 633 nm, depending on the polarisation, it reflects 45% along a, 48% along b and 49% along c, a contrast of 4 points.", "Between 0.5 and 5 eV, a small sphere of it in water absorbs with its most prominent peak at 1.05 eV, where its cross-section for each volume is 5.9 μm² per μm³ and ε is −3.1 + 11i for the polarisation that absorbs most. By 5 eV that cross-section has risen further, to 36. The sphere's plasmon needs ε₁ near −3.5 and a small ε₂.", "From 4.19 eV to 4.68 eV, ε₁ is negative for one polarisation and positive for another, and that is the widest of several such stretches. But to count as hyperbolic it has to be larger in size than ε₂ in both, and no such range is 0.05 eV wide. Within that stretch it comes nearest at 4.47 eV, where ε is −0.30 + 18i along a, −1.7 + 19i along b and 1.7 + 18i along c.", "The remaining notes are on the crystal's structure and ground state.", "The crystal lies 11 meV per atom above another structure of this formula, one built by analogy with a form of Hf₃Ru₄In, in space group R-3m."]}, "run_times": {"this_property": ["r²SCAN single point with independent-particle optics (8 atoms, 448 k-points, 224-point k-mesh for the optics, 152 bands, k·p interpolation between the k-points): 1.8 min on 4 vCPUs (AMD EPYC)."]}}